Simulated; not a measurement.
{"formula": "RuP4", "space_group": "P-1", "property": "point defect", "of": {"defect": "Si on P's site", "site": ["P", "2i", 0.2059, 0.7042, 0.8759]}, "method": {"name": "DD-RSH-CAM supercell at one k-point, with the atoms held where r²SCAN left them after a search in PBEsol, and corrected for its size", "program": "VASP 6.6.1, with our DFT code for the band gap and the permittivities, and pydefect 0.10.1 for the correction", "known_error": "Four deep acceptors' levels were 0.4 to 1.2 eV deeper than measured."}, "notes": ["Charges from +1 to −1 were calculated, in a supercell of 75 atoms whose images lie 10.2 Å apart. There, at one mean-value k-point, away from Γ, VASP relaxed ten defect structures with PBEsol, and then, with r²SCAN, the best at each charge that the defect held. A relaxation stops, often at its first step in the second functional, once it is predicted to gain under 4 meV more in the first or 8 meV in the second, and that gain is counted. One that runs out of steps may have up to 50 meV left. The size correction (after Kumagai and Oba) uses a static permittivity of 17.8 to 19.6 by axis. Of three sites it is on the one that is lowest at a charge of −1, by 0.07 and 0.15 eV in PBEsol. Its other charges were started only there, and on another site its levels may differ. Of the six sites that P has, only three were calculated.", "VASP then ran DD-RSH-CAM on three of the defect's structures and on the perfect cell, with the atoms held. Those are the states that were stable in r²SCAN or might become so, and the hybrid hasn't tested any other charge. The valence-band top is the perfect cell's highest level, moved by r²SCAN's step from its k-point to the true top, and the gap of 1.8 eV is DD-RSH-CAM's by our DFT code. DD-RSH-CAM's share of exact exchange falls from 100% at short range to 6% at long range, which is the inverse of the crystal's electronic permittivity, and is half way between at 0.3 Å. Where a band edge is made of d levels whose shell isn't full, DD-RSH-CAM's gap can be far too wide: by 1 to 3 eV in the monoxides from MnO to NiO (Liu et al., 2020, J. Phys.: Condens. Matter 32, 015502). In our tests it is 0.7 eV too wide in TiO₂, whose shell is empty, and in LiCoO₂, whose cobalt has no moment, it is 6.5 eV where HSE06 gives 4.2.", "This method has missed carriers that trap themselves on low-spin Co in its oxides, so it may miss one on Ru here, and a level near a band edge may in truth be deeper.", "Only the nearest neighbours are listed, so longer bonds may be left out.", "The remaining notes are on the crystal's structure and ground state.", "The gap in r²SCAN is typically 20 to 30% too narrow, by our tests."], "caution": "Some of these results are doubtful; see the notes after them.", "structure": {"cell": {"a": 4.732, "b": 7.17, "c": 7.548, "alpha": 111.1, "beta": 90.37, "gamma": 100.52}, "sites": [["Ru", "1a", 0, 0, 0], ["Ru", "2i", 0.0587, 0.6265, 0.3291], ["P", "2i", 0.1787, 0.1616, 0.7849], ["P", "2i", 0.2059, 0.7042, 0.8759], ["P", "2i", 0.273, 0.4272, 0.4508], ["P", "2i", 0.3409, 0.914, 0.5625], ["P", "2i", 0.3912, 0.1691, 0.2316], ["P", "2i", 0.4016, 0.6317, 0.0993]], "relaxed_in": "r²SCAN", "starting_structure": "a measured one from the Crystallography Open Database"}, "values": {"host_band_gap_eV": 1.78, "stable_charges": [0, -1], "further_charges_may_be_stable": true, "transition_levels": [{"charges": "0/-1", "above_valence_band_eV": null, "below_conduction_band_eV": null}]}, "ground_state": {"method": "r²SCAN", "program": "our DFT code", "energy_above_hull_meV_per_atom": 0, "magnetic_order": "none"}, "notes_on_the_results": {"notes": ["A carrier is widely spread in the hybrid. In so small a cell its exchange with itself and the size correction then make its level too deep, so that isn't settled. In our tests such acceptors came out 0.15 to 0.35 eV deeper than measured.", "A charge of +1 isn't counted, since its last carriers are probably the band's own, which only so small a cell holds near the defect.", "As the Fermi level rises through the gap, the defect's charge seems to go from +1 to 0, then −1. (+1/0) isn't settled, and came out 0.07 eV above the valence-band top and 1.71 eV below the conduction-band bottom. (0/−1) isn't settled, and came out 0.28 eV above the valence-band top and 1.50 eV below the conduction-band bottom.", "Counting from the valence-band top, the study from r²SCAN's energies, in HSE06's gap of 1.9 eV, has (0/−1) at 0.14 eV. That puts (0/−1) 1.79 eV below HSE06's conduction-band bottom.", "At a charge of −1, it has 2 P at 2.22 to 2.30 Å and 2 Ru at 2.40 to 2.44 Å, where P had 2 P at 2.18 to 2.24 Å and 2 Ru at 2.38 to 2.42 Å. At a charge of 0, with one unpaired electron and 50% of the atoms' spin on two Ru, it has 2 P at 2.26 to 2.29 Å and 2 Ru at 2.37 to 2.45 Å, where P had 2 P at 2.18 to 2.24 Å and 2 Ru at 2.38 to 2.42 Å. At a charge of +1, it has 2 P at 2.28 to 2.31 Å and 2 Ru at 2.34 to 2.45 Å, where P had 2 P at 2.18 to 2.24 Å and 2 Ru at 2.38 to 2.42 Å.", "At a charge of +1 and 0 a carrier has a wide orbital, which in so small a cell gains up to 0.12 eV too much by exchange with itself, so it may be bound that much less."]}, "run_times": {"this_property": ["Our DFT code, r²SCAN DFPT permittivity and Born charges with their ground state (15 atoms, 72 k-points, 240-point k-mesh for the density and further k-points of its own for the field's response): 1.9 min on 16 vCPUs (AMD EPYC).", "Our DFT code, RPA@r²SCAN dielectric matrix at one q-point with its ground state (15 atoms, 2 k-points, 977 empty bands, 150 eV screening cutoff): 16 s on 16 vCPUs (Intel Xeon).", "Our DFT code, DD-RSH-CAM single point (15 atoms, 72 k-points): 3.5 min on 16 vCPUs (Intel Xeon).", "Our DFT code, DD-RSH-CAM's screened stand-in single point with band energies (15 atoms, 72 k-points, bands at 8 k-points): 5.4 min on 16 vCPUs (AMD EPYC).", "Our DFT code, r²SCAN single point (15 atoms, 45 k-points): 9 s on 4 vCPUs (AMD EPYC).", "Our DFT code, HSE06 single point with band energies (15 atoms, 72 k-points, bands at 8 k-points): 4.9 min on 16 vCPUs (AMD EPYC).", "Our DFT code, r²SCAN single point with band energies (15 atoms, 96 k-points, bands at 4 k-points): 10 s on 16 vCPUs (Intel Xeon).", "Our DFT code, r²SCAN DFPT Γ-point phonons, permittivity and Born charges with their ground state (15 atoms, 72 k-points, 240-point k-mesh for the density and further k-points of its own for the field's response): 2.2 min on 16 vCPUs (AMD EPYC).", "pydefect, finite-size charge corrections, 12 runs: 2 to 3 s each on 4 vCPUs (AMD EPYC), summing to 28 s.", "Its runs, timed or not, include those on the perfect crystal, and the semilocal search for the defect's structures."]}}